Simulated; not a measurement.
{"formula": "Ta2Nb8Rh", "space_group": "C2/m", "property": "plasma frequency and Fermi velocity", "method": {"name": "r²SCAN", "program": "The DFT code and BoltzTraP2 26.3.1", "known_error": "In our tests on 28 metals, its plasma frequencies missed the measured ones by 13% in the median and were mostly too high, most of all in the magnets Fe and FeSn, at 1.7 and 2.6 times the measured."}, "notes": ["BoltzTraP2 interpolated the bands from 5968 irreducible k-points. The sums over the Fermi surface are at 300 K, without spin–orbit coupling. The plasma frequency is Drude's, unscreened. All electrons are taken to have one mean free path λ, which isn't calculated. Correlations that make electrons heavier are left out."], "values": {"plasma_frequency_eV": 4.88, "rms_fermi_velocity_1e5_m_per_s": 4.07, "resistivity_times_mean_free_path_1e-16_ohm_m2": 9.15, "lowest_plasma_frequency_eV": 4.54, "highest_plasma_frequency_eV": 5.31, "resistivity_times_mean_free_path_along_best_axis_1e-16_ohm_m2": 7.9, "resistivity_times_mean_free_path_along_worst_axis_1e-16_ohm_m2": 10.6}, "structure": {"cell": {"a": 15.209, "b": 4.67, "c": 5.434, "beta": 90.28}, "sites": [["Ta", "4i", 0.3645, 0, 0.1825], ["Nb", "4i", 0.0895, 0, 0.5501], ["Nb", "4i", 0.1807, 0, 0.0927], ["Nb", "4i", 0.2732, 0, 0.6381], ["Nb", "4i", 0.4549, 0, 0.7266], ["Rh", "2a", 0, 0, 0]], "relaxed_in": "r²SCAN", "starting_structure": "a calculated one from the Alexandria database"}, "ground_state": {"method": "r²SCAN", "program": "dft", "energy_above_hull_meV_per_atom": 40, "magnetic_order": "none"}, "notes_on_the_results": {"notes": ["The plasma frequency is 5.31 eV at 2° from a, 4.76 along b and 4.54 at 2° from the normal to the ab plane, with a root mean square of 4.88. On their own k-mesh, these sums have 0.96 states per eV and atom at the Fermi level.", "The resistivity times λ is 7.90 × 10⁻¹⁶ Ω m² at 5° from a, 9.33 along b and 10.6 at 5° from the normal to the ab plane, with a harmonic mean of 9.15."]}, "run_times": {"this_property": ["r²SCAN single point with band energies, 14 runs (11 atoms, 240 k-points): from 13 s (bands at 113 k-points) to 35 s (bands at 1,093 k-points) on 16 vCPUs (AMD EPYC), summing to 5.8 min.", "BoltzTraP2, band interpolation and Boltzmann transport, 4 runs (11 atoms, 10 bands): from 5 s (113 irreducible k-points) to 34 s (2,187 irreducible k-points) on 4 vCPUs (AMD EPYC), summing to 54 s.", "BoltzTraP2, band interpolation and Boltzmann transport (11 atoms, 10 bands, 5,968 irreducible k-points): 95 s on 32 vCPUs (AMD EPYC).", "Together these used 2.5 vCPU-hours."]}}